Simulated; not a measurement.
{"formula": "Sr4PdAg2", "space_group": "C2/m", "property": "plasma frequency and Fermi velocity", "method": {"name": "r²SCAN", "program": "The DFT code and BoltzTraP2 26.3.1", "known_error": "In our tests on 28 metals, its plasma frequencies missed the measured ones by 13% in the median and were mostly too high, most of all in the magnets Fe and FeSn, at 1.7 and 2.6 times the measured."}, "notes": ["BoltzTraP2 interpolated the bands from 667 irreducible k-points. The sums over the Fermi surface are at 300 K, without spin–orbit coupling. The plasma frequency is Drude's, unscreened. All electrons are taken to have one mean free path λ, which isn't calculated. Correlations that make electrons heavier are left out."], "values": {"plasma_frequency_eV": 2.93, "rms_fermi_velocity_1e5_m_per_s": 5.25, "resistivity_times_mean_free_path_1e-16_ohm_m2": 32.0, "lowest_plasma_frequency_eV": 2.51, "highest_plasma_frequency_eV": 3.17, "resistivity_times_mean_free_path_along_best_axis_1e-16_ohm_m2": 28.3, "resistivity_times_mean_free_path_along_worst_axis_1e-16_ohm_m2": 40.3}, "structure": {"cell": {"a": 16.205, "b": 4.64, "c": 6.674, "beta": 103.23}, "sites": [["Sr", "4i", 0.1536, 0, 0.8145], ["Sr", "4i", 0.4169, 0, 0.7297], ["Pd", "2a", 0, 0, 0], ["Ag", "4i", 0.2361, 0, 0.3704]], "relaxed_in": "r²SCAN", "starting_structure": "a calculated one from the Alexandria database"}, "ground_state": {"method": "r²SCAN", "program": "dft", "energy_above_hull_meV_per_atom": 36, "magnetic_order": "none"}, "notes_on_the_results": {"notes": ["The plasma frequency is 3.17 eV along b, 3.08 at 27° from c and 2.51 at 16° from [101], with a root mean square of 2.93. On their own k-mesh, these sums have 0.42 states per eV and atom at the Fermi level.", "The resistivity times λ is 28.3 × 10⁻¹⁶ Ω m² along b, 29.8 at 25° from c and 40.3 at 14° from [101], with a harmonic mean of 32.0."]}, "run_times": {"this_property": ["r²SCAN single point with band energies, 5 runs (7 atoms, 200 k-points): from 10 s (bands at 95 k-points) to 15 s (bands at 667 k-points) on 16 vCPUs (AMD EPYC), summing to 65 s.", "BoltzTraP2, band interpolation and Boltzmann transport, 3 runs (7 atoms, 5 bands): from 3 s (95 irreducible k-points) to 4 s (667 irreducible k-points) on 4 vCPUs (AMD EPYC), summing to 10 s.", "Together these used 18 vCPU-minutes."]}}